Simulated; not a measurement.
{"formula": "Rb4RhSbBr12", "space_group": "P4/mmm", "property": "electric field gradients and quadrupole couplings", "method": {"name": "r²SCAN+rVV10", "program": "dft", "known_error": "In our tests on 74 crystals, none a known magnet or with a U, 83 quadrupole couplings lay typically 10% from the measured ones, but small ones can be far off, and in four salts with nearly degenerate d orbitals Fe's Mössbauer splittings were mostly 1.6 to 3 times too large."}, "notes": ["The gradients are for atoms at rest. Vzz is the tensor's principal value of largest size. A coupling is the size of eQVzz/h, for the isotope's tabulated quadrupole moment Q (Stone, IAEA, INDC(NDS)-0833, 2021). A site's number counts its element's sites in the structure's order.", "Spin–orbit coupling is left out, which can move the gradients at and beside Sb. In our tests it moved some heavy elements' by next to nothing, and Bi's in Bi₂Se₃ by over half.", "The gradients are those of the magnetic state, whose order, uneven filling of the orbitals or slight distortion can give a site a gradient or an asymmetry that the structure's symmetry forbids. Where it makes a site's atoms differ, the largest is given. An NQR line leaves out the hyperfine field of that order, which would split it.", "The remaining notes are on the crystal's structure and ground state.", "Without a U, r²SCAN+rVV10 can turn an insulating oxide or halide with moments into a metal.", "r²SCAN+rVV10 can give a metal moments that are too large, or that the real one lacks, and can choose the wrong order."], "caution": "Some of these results are doubtful; see the notes after them.", "values": {"sites": {"Rb": {"Vzz_1e21_V_per_m2": -1.12, "asymmetry": 0.44, "isotope": "87Rb", "quadrupole_coupling_size_MHz": 3.61, "highest_NQR_line_MHz": 1.86}, "Rh": {"Vzz_1e21_V_per_m2": null}, "Sb": {"Vzz_1e21_V_per_m2": 0.06, "asymmetry": 0.0, "isotope": "121Sb", "quadrupole_coupling_size_MHz": 0.783, "highest_NQR_line_MHz": 0.235}, "Br1": {"Vzz_1e21_V_per_m2": 39.3, "asymmetry": 0.0, "Vzz_axis": "along c (towards a neighbouring Rh)", "isotope": "79Br", "quadrupole_coupling_size_MHz": 293, "highest_NQR_line_MHz": 147}, "Br2": {"Vzz_1e21_V_per_m2": 49.1, "asymmetry": 0.0, "Vzz_axis": "along c (towards a neighbouring Sb)", "isotope": "79Br", "quadrupole_coupling_size_MHz": 366, "highest_NQR_line_MHz": 183}, "Br3": {"Vzz_1e21_V_per_m2": 38.3, "asymmetry": 0.02, "Vzz_axis": "at right angles to c (towards a neighbouring Rh)", "isotope": "79Br", "quadrupole_coupling_size_MHz": 286, "highest_NQR_line_MHz": 143}, "Br4": {"Vzz_1e21_V_per_m2": 49.1, "asymmetry": 0.01, "Vzz_axis": "at right angles to c (towards a neighbouring Sb)", "isotope": "79Br", "quadrupole_coupling_size_MHz": 367, "highest_NQR_line_MHz": 183}}}, "structure": {"cell": {"a": 7.373, "c": 10.443}, "sites": [["Rb", "4i", 0, 0.5, 0.2281], ["Rh", "1a", 0, 0, 0], ["Sb", "1d", 0.5, 0.5, 0.5], ["Br", "2g", 0, 0, 0.2395], ["Br", "2h", 0.5, 0.5, 0.2512], ["Br", "4j", 0.2394, 0.2394, 0], ["Br", "4k", 0.2512, 0.2512, 0.5]], "relaxed_in": "r²SCAN+rVV10", "starting_structure": "a guess, made by putting other elements into another crystal's structure, and relaxing or resizing it with learned potentials"}, "ground_state": {"method": "r²SCAN+rVV10", "program": "dft", "energy_above_hull_meV_per_atom": 0, "magnetic_order": "ferromagnetic", "kind_of_order_is_decided_in_this_method": false}, "notes_on_the_results": {"notes": ["In 10²¹ V/m², Vzz comes out as −1.42 (asymmetry 0.00) at Rh. That isn't given as a value, since it changes much with the k-points.", "By Löwdin's projections, Br1's p orbital along the axis of Vzz holds 1.59 electrons, and the two across it 1.95 each on average; Br2's p orbital along the axis of Vzz holds 1.47 electrons, and the two across it 1.94 each on average; Br4's p orbital along the axis of Vzz holds 1.47 electrons, and the two across it 1.94 each on average. These counts move charge from anions to cations, so they compare only between sites with like neighbours, and to about 0.03 electron. In our tests such counts followed large changes of a gradient, but not always those of about 10%.", "At Rb and Sb, a coarser mesh of k-points may change the gradient by up to a quarter, or by 0.04 × 10²¹ V/m² where it is small.", "The remaining notes are on the crystal's structure and ground state.", "The ground state's Fermi level lies about 0.6 eV below a gap of about 1.1 eV, with 2 holes between them for every 18 atoms.", "Spin–orbit coupling takes the ground state's density of states at the Fermi level from 0.20 to 0.29 per eV per atom."]}, "run_times": {"this_property": ["r²SCAN+rVV10 single point with electric field gradients, 2 runs (18 atoms, spin-polarised): 54 s (150 k-points) and 93 s (360 k-points) on 16 vCPUs (Intel Xeon).", "r²SCAN+rVV10 single point (18 atoms, 392 k-points, spin-polarised): 2.2 min on 16 vCPUs (Intel Xeon).", "Together these used 74 vCPU-minutes."]}}